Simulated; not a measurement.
{"formula": "TiNbO4", "space_group": "Cm", "property": "magnetic ground state among collinear orders", "method": {"name": "r²SCAN+U (U = 1.4 eV on Ti)", "program": "dft", "known_error": "On oxides and halides with a U in our tests, it told rightly whether a magnet has a net moment or is an antiferromagnet in 158 of 184, missed measured ordered moments by 0.3 μB on average, and gave an order to 10 of 11 that really have none. Its competing phases and elements may have used one too. Put on one zero, their energies agreed within 0.13 meV per atom in nine of ten, but about one magnetic run in fifty ended in another state."}, "notes": ["The moments are spins alone, and a site's is that within a sphere whose radius is about 0.4 of its atom's shortest bond.", "A label such as Ti2 counts that element's sites, in the structure's order.", "A U can give moments to a compound with one d electron that really has none, as it does the metal SrVO₃, and VO₂, whose ions really pair."], "caution": "Some of these results are doubtful; see the notes after them.", "values": {"magnetic_order": "antiferromagnetic", "kind_of_order_is_decided_in_this_method": true, "net_moment_μB_per_formula_unit": 0.0, "site_moments_μB": {"Ti2": [0.08, -0.08], "Ti3": [0.59, -0.59]}, "list_of_orders": [{"order": "the ground state's order (spins opposed in half of the Ti3–Ti3 pairs at 5.61 Å and all at 7.34 Å)", "energy_meV_per_magnetic_atom": -5.2}, {"order": "spins opposed in all of the Ti3–Ti3 pairs at 5.61 Å and all at 7.34 Å", "energy_meV_per_magnetic_atom": -5.1}, {"order": "spins opposed in none of the Ti3–Ti3 pairs at 5.61 Å and all at 7.34 Å", "energy_meV_per_magnetic_atom": -5.1}, {"order": "spins opposed in half of the Ti3–Ti3 pairs at 5.61 Å and none at 7.34 Å", "energy_meV_per_magnetic_atom": -1.0}, {"order": "parallel spins", "energy_meV_per_magnetic_atom": 0}]}, "structure": {"cell": {"a": 9.013, "b": 6.693, "c": 7.34, "beta": 114.04}, "sites": [["Ti", "2a", 0, 0, 0], ["Ti", "2a", 0.0253, 0, 0.5323], ["Ti", "2a", 0.3361, 0, 0.8514], ["Nb", "2a", 0.3507, 0, 0.3555], ["Nb", "2a", 0.6659, 0, 0.6626], ["Nb", "2a", 0.68, 0, 0.1699], ["O", "2a", 0.1009, 0, 0.8149], ["O", "2a", 0.2364, 0, 0.544], ["O", "2a", 0.4452, 0, 0.1577], ["O", "2a", 0.5768, 0, 0.8822], ["O", "2a", 0.7672, 0, 0.4767], ["O", "2a", 0.9038, 0, 0.2194], ["O", "4b", -0.0061, 0.2832, 0.5157], ["O", "4b", 0.1651, 0.1996, 0.1744], ["O", "4b", 0.3421, 0.3012, 0.8527]], "relaxed_in": "r²SCAN+U (U = 1.4 eV on Ti)", "starting_structure": "a calculated one from the Alexandria database"}, "ground_state": {"method": "r²SCAN+U", "program": "dft", "energy_above_hull_meV_per_atom": 24}, "notes_on_the_results": {"notes": ["By their coarse meshes of k-points, the list's energies can be several meV off.", "The crystal lies 24 meV per atom above another structure of this formula, one from Alexandria in space group C2/m.", "Spins are opposed in half of the Ti3–Ti3 pairs at 5.61 Å and in all at 6.69 Å. The spins form alternating (1 1 −1) layers, 4.7 Å apart.", "This is the lowest state found from seven collinear starts. The list's distances and energies, per magnetic atom, are from rougher runs with fewer k-points, on the structure relaxed from parallel spins. With the full k-points, and relaxed only where that promised a gain, this state lies 5.2 meV per magnetic atom below parallel spins. Relaxing this order promised next to no gain, so its structure is the one to which the parallel start relaxed. The list leaves out further states, from −0.1 up. The atoms that count as magnetic here are 1/3 of the Ti.", "The electrons with a U may settle in several states, and this is the lowest that a search found in this cell."]}}